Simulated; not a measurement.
{"formula": "TbPtGe2", "space_group": "Immm", "property": "optical response and colour of a metal", "method": {"name": "r²SCAN", "program": "our DFT code", "known_error": "In our tests on 21 metals, its reflectance near 633 nm missed the measured one by 4 percentage points in the median, but by 19 to 28 in copper, TiN and AuAl₂, and in an earlier test by 38 in VN."}, "notes": ["The spectrum is that of independent particles, without local fields or spin–orbit coupling. The free electrons' damping isn't calculated, but taken as 0.1 eV. The transitions between bands are smeared by 0.1 eV, and their lifetimes, which would smooth peaks and dips, are left out.", "A reflectance is a flat surface's at normal incidence, and the colour is that of its mirror reflection in daylight. They and ε are means over polarisations. The film is free-standing and has that mean ε, and the sunlight is AM1.5G. The sphere is far smaller than the wavelength, and a value for a range is a mean over photon energy.", "The 4f electrons of Tb are held in the core, so every transition from or to them is missing.", "The lowest plasmon is taken as the first energy at which ε₁ rises through zero with an ε₂ under 2, or under 5 if that zero is sharp. The strongest peak of energy loss can lie far higher. Over 8 eV ε₁ often grazes zero, so the plasmon can be many eV wide, and another zero could have counted. Its energy hasn't been tested against measurement.", "The remaining notes are on the crystal's structure and ground state.", "Tb is calculated as trivalent, with its 4f electrons held in the core, so their moment and levels are left out. Its PAW file is pslibrary's, regenerated with an added f projector that was set by agreement with VASP.", "The ground state's values with spin–orbit coupling are our DFT code's without it, plus the changes that VASP finds in r²SCAN, since our DFT code can't add it with our PAW files that hold 4f electrons in the core."], "structure": {"cell": {"a": 4.328, "b": 8.7, "c": 16.42}, "sites": [["Tb", "4g", 0, 0.2382, 0], ["Tb", "4i", 0, 0, 0.2011], ["Pt", "8l", 0, 0.2474, 0.3517], ["Ge", "4i", 0, 0, 0.4274], ["Ge", "4j", 0.5, 0, 0.0739], ["Ge", "8l", 0, 0.3496, 0.201]], "relaxed_in": "r²SCAN", "starting_structure": "a measured one from the Crystallography Open Database"}, "values": {"unscreened_plasma_energy_of_free_electrons_eV": 3.49, "least_unscreened_plasma_energy_over_polarisations_eV": 2.48, "polarisation_of_plasmon_and_onset": "along a", "lowest_plasmon_eV": 16.67, "interband_onset_eV": null, "reflectance_percent": {"450 nm": 47, "550 nm": 47, "633 nm": 50, "650 nm": 50}, "permittivity_at_633_nm": {"ε1": 5.6, "ε2": 20}, "interband_ε2": {"0.5 eV": 33, "0.75 eV": 29, "1 eV": 20, "1.25 eV": 16, "1.5 eV": 19, "2 eV": 19, "3 eV": 15, "5 eV": 10}, "colour_CIELAB": {"L*": 75, "a*": 0, "b*": 1, "C*": 1}, "sunlight_absorbed_by_an_opaque_piece_percent": 49, "daylight_through_a_10_nm_film_percent": 25, "width_of_hyperbolic_range_eV": 0.0, "absorption_of_a_small_sphere_in_water_um2_per_um3": {"400 to 700 nm": 12, "700 to 1350 nm": 6.0}, "mean_interband_ε2_from_800_to_2500_nm": 22}, "ground_state": {"method": "r²SCAN", "program": "our DFT code", "energy_above_hull_meV_per_atom": 0, "magnetic_order_without_4f_moments": "none"}, "notes_on_the_results": {"notes": ["The free electrons' plasma energy is 3.49 eV (4.2 along a, 2.5 along b and 3.5 along c). The plasmon is given for light polarised along a, where the crystal conducts best. That polarisation's ε₁ first rises through zero at 1.24 eV, but with an ε₂ of 11 that is too damped to count as a plasmon. The lowest zero that is sharp, or has little loss, is the plasmon at 16.67 eV.", "Up to 8 eV, the mean ε₂ of the transitions between bands has a local peak of 20 at 1.8 eV. For light polarised along a, the ε₂ of the transitions between bands is already over 1 at 0.3 eV, the lowest energy that is looked at, so no onset is given. A clear window, in which it stays under 1 just above the plasmon, is looked for only where the plasmon lies under 5 eV.", "At 633 nm, by axis, ε is 8.2 + 15i along a, 6.3 + 23i along b and 2.3 + 22i along c. Depending on the polarisation, it reflects 43% along a, 53% along b and 54% along c, a contrast of 11 points.", "Between 0.5 and 5 eV, a small sphere of it in water absorbs with its most prominent peak at 1.24 eV, where its cross-section for each volume is 6.8 μm² per μm³ and ε is −0.03 + 11i for the polarisation that absorbs most. By 5 eV that cross-section has risen further, to 49. The sphere's plasmon needs ε₁ near −3.5 and a small ε₂.", "From 2.54 eV to 3.44 eV, ε₁ is negative for one polarisation and positive for another, and that is the widest of several such stretches. But to count as hyperbolic it has to be larger in size than ε₂ in both, and no such range is 0.05 eV wide. Within that stretch it comes nearest at 3.16 eV, where ε is 5.8 + 17i along a, 4.6 + 15i along b and −0.95 + 14i along c."]}, "run_times": {"this_property": ["Our DFT code, r²SCAN single point with independent-particle optics (16 atoms, 225 k-points, 246 bands, k·p interpolation between the k-points): 76 s on 16 vCPUs (AMD EPYC)."]}}